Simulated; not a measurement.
{"material": "amorphous In₆₆Sn₂₀Mg₁₄ oxide", "family": "amorphous oxide semiconductors", "design": {"base": "In", "second": "Mg", "second_percent": 14, "third": "Sn", "third_percent": 20, "fourth": null, "fourth_percent": 0}, "nominal_atomic_percent": {"In": 26.09, "Mg": 5.53, "O": 60.47, "Sn": 7.91}, "method": "One cell of this glass, which learned potentials quenched from the melt and DFT then relaxed. One cell's values scatter about the glass's. Springs kept the hot anions from pairing. So fast a quench leaves more disorder than a real glass has, and the composition may really crystallise or unmix. VASP then calculated the cells in r²SCAN+rVV10 at one k-point, without spin. A cell counts as relaxed if no force is over 0.15 eV/Å. A learned potential proposes how the ions follow a strain or a field, and directions in which it slides are pinned. That can leave one cell's modulus a fifth too high. The moduli are Voigt's averages, an upper bound. Neighbours are counted within 1.32 times the cation's usual distance to its three nearest anions, and their means are over the cations. The mean bond length averages each kind of bond's median. The formation energy is from the elements' crystals and molecules, whose runs had their own cutoff and k-meshes, with no correction. The electrons' responses are plain r²SCAN's. The spectrum is of independent electrons on a finer mesh, with the empty bands raised by HSE06's shift. Tauc's line is fitted where α is 30,000 to 200,000 per cm, and no gap is given where it ends well below the cells' lowest transitions. The index is at 633 nm, from ε∞ in a finite field, with that spectrum's dispersion.", "check_against_measurements": {"summary": "Against measurements on dense films and bulk glasses of oxides and oxynitrides, this method's mean error, and its root-mean-square error in a change, were: density 1% low and 5% (45 cases); Young's modulus 18% low and 21% (29 cases); index 1% high and 3% (34 cases); dielectric constant κ 3% low and 37% (76 cases); Tauc gap 13% low and 23% (31 cases, and 1 with no value). Over amorphous materials of all sorts, they were 1% high and 2% for 50 bond lengths, and 1% high and 13% for 53 coordination numbers. No formation energy or thermal conductivity was compared.", "properties": {"density": {"bar": "met", "least_change_taken_as_resolved": "12%"}, "Young's modulus": {"bar": "missed, with an error in a change of 21% (23% among films), against a bar of 11% and 64% for predicting no change", "least_change_taken_as_resolved": "26%"}, "refractive index": {"bar": "missed, with an error in a change of 4.1% among films, against a bar of 3.5% and 19% for predicting no change", "least_change_taken_as_resolved": "7%"}, "dielectric constant κ": {"bar": "missed, with an error in a change of 37% (45% among films), against a bar of 15% and 90% for predicting no change", "least_change_taken_as_resolved": "57%"}, "mean bond length": {"bar": "missed, with an error in a change of 2.7% among films, against a bar of 2% and 22% for predicting no change", "least_change_taken_as_resolved": "4%"}, "mean coordination number": {"bar": "missed, with an error in a change of 13% (15% among films), against a bar of 10% and 69% for predicting no change", "least_change_taken_as_resolved": "17%"}}}, "atoms_in_the_cell": {"In": 26, "Mg": 6, "O": 61, "Sn": 8}, "density_g_per_cm3": 6.489, "youngs_modulus_gpa": 108.626, "mean_coordination": 5.65, "mean_bond_length_angstrom": 2.127, "formation_energy_ev_per_atom": -1.907, "bulk_modulus_gpa": 113.229, "shear_modulus_gpa": 40.529, "failures": [], "structure_from_the_learned_potential": {"cubic_cell_side_angstrom": 10.901, "positions_angstrom": {"In": [[1.703, 5.422, 4.006], [0.961, 1.66, 3.44], [7.371, 0.885, 9.617], [4.803, 7.924, 6.467], [4.141, 10.82, 8.413], [6.787, 5.17, 3.815], [4.703, 1.73, 3.262], [8.02, 9.876, 1.334], [3.96, 4.286, 1.436], [10.01, 2.329, 6.949], [2.178, 6.944, 1.356], [0.191, 4.402, 0.899], [4.885, 3.268, 9.003], [6.825, 6.556, 0.428], [1.287, 4.507, 8.848], [7.359, 3.002, 1.66], [10.25, 10.095, 5.135], [3.27, 10.214, 4.859], [6.704, 8.429, 4.127], [0.92, 9.537, 2.224], [1.729, 9.206, 9.959], [9.93, 7.152, 10.255], [1.467, 7.996, 7.232], [4.738, 9.634, 1.183], [8.491, 3.882, 9.717], [2.541, 1.332, 0.057]], "Mg": [[4.595, 5.018, 6.032], [6.747, 8.872, 9.469], [9.922, 10.17, 8.64], [1.441, 0.645, 7.779], [10.047, 3.765, 4.133], [6.309, 2.61, 6.464]], "O": [[8.138, 1.574, 6.248], [9.938, 6.132, 1.329], [7.784, 5.833, 9.48], [6.339, 10.341, 10.786], [1.027, 2.828, 10.578], [9.692, 9.094, 2.701], [1.216, 2.709, 7.688], [8.128, 6.898, 3.945], [5.305, 7.684, 10.431], [6.79, 3.637, 8.203], [4.423, 3.172, 6.768], [5.969, 1.026, 7.893], [9.875, 0.877, 3.854], [5.268, 6.225, 7.665], [1.28, 10.428, 4.095], [7.332, 5.181, 1.779], [0.993, 7.285, 3.123], [0.85, 0.718, 1.462], [2.885, 8.797, 1.662], [3.789, 2.26, 1.35], [4.189, 10.664, 3.007], [9.174, 4.508, 7.018], [10.416, 5.074, 9.818], [8.026, 10.024, 5.028], [3.519, 1.766, 9.171], [10.404, 5.631, 4.529], [7.986, 10.109, 8.293], [6.437, 8.629, 2.099], [3.31, 4.69, 8.657], [0.395, 2.755, 5.27], [3.324, 5.75, 2.708], [9.089, 0.001, 10.735], [6.044, 1.393, 4.88], [5.464, 9.64, 5.39], [5.095, 4.945, 10.656], [2.963, 0.753, 6.422], [6.797, 2.654, 10.57], [10.775, 8.409, 8.778], [2.57, 7.392, 9.169], [0.755, 6.006, 7.326], [3.459, 10.359, 10.496], [9.315, 2.056, 9.01], [2.856, 2.248, 4.128], [2.311, 9.786, 8.023], [6.53, 4.507, 5.751], [2.142, 5.211, 0.274], [9.373, 3.016, 0.731], [2.706, 4.78, 5.609], [5.549, 3.61, 2.819], [0.661, 3.807, 2.829], [0.695, 0.243, 9.629], [10.601, 0.187, 6.965], [8.161, 8.161, 10.8], [8.152, 7.102, 6.883], [7.329, 0.871, 2.306], [5.494, 6.77, 4.809], [8.24, 3.285, 3.659], [0.577, 8.272, 0.509], [2.927, 8.28, 5.726], [5.5, 9.25, 7.948], [10.703, 8.15, 5.774]], "Sn": [[7.951, 1.287, 4.191], [9.941, 6.344, 6.39], [2.556, 2.783, 6.075], [10.44, 1.459, 10.776], [9.884, 7.088, 3.057], [7.258, 5.43, 7.445], [6.87, 10.577, 6.657], [4.161, 6.309, 9.459]]}}, "structure_relaxed_by_dft": {"cubic_cell_side_angstrom": 10.897, "positions_angstrom": {"In": [[1.687, 5.417, 4.024], [0.964, 1.664, 3.438], [7.367, 0.885, 9.612], [4.782, 7.915, 6.483], [4.144, 10.808, 8.409], [6.801, 5.16, 3.814], [4.715, 1.727, 3.257], [8.014, 9.869, 1.334], [3.957, 4.286, 1.45], [10.009, 2.33, 6.935], [2.205, 6.954, 1.396], [0.199, 4.409, 0.889], [4.889, 3.262, 9.006], [6.819, 6.558, 0.433], [1.276, 4.498, 8.818], [7.358, 3.007, 1.648], [10.242, 10.085, 5.118], [3.274, 10.212, 4.85], [6.672, 8.421, 4.122], [0.915, 9.544, 2.221], [1.728, 9.197, 9.951], [9.933, 7.158, 10.259], [1.459, 7.998, 7.221], [4.735, 9.633, 1.175], [8.495, 3.885, 9.697], [2.542, 1.339, 0.048]], "Mg": [[4.607, 5.025, 5.996], [6.744, 8.864, 9.467], [9.919, 10.165, 8.619], [1.438, 0.642, 7.766], [10.039, 3.762, 4.106], [6.316, 2.608, 6.462]], "O": [[8.136, 1.572, 6.246], [9.938, 6.133, 1.333], [7.772, 5.838, 9.477], [6.333, 10.34, 10.779], [1.029, 2.839, 10.56], [9.687, 9.098, 2.711], [1.22, 2.697, 7.674], [8.109, 6.905, 3.939], [5.286, 7.686, 10.436], [6.789, 3.632, 8.202], [4.439, 3.183, 6.761], [5.965, 1.025, 7.887], [9.872, 0.878, 3.845], [5.256, 6.213, 7.676], [1.282, 10.434, 4.092], [7.345, 5.18, 1.776], [0.986, 7.282, 3.138], [0.85, 0.725, 1.455], [2.892, 8.809, 1.708], [3.781, 2.257, 1.356], [4.227, 10.651, 3.016], [9.171, 4.509, 7.051], [10.416, 5.087, 9.81], [8.018, 10.015, 5.018], [3.523, 1.759, 9.164], [10.373, 5.622, 4.531], [7.985, 10.104, 8.289], [6.426, 8.616, 2.092], [3.301, 4.667, 8.676], [0.388, 2.764, 5.256], [3.327, 5.74, 2.745], [9.085, 0.004, 10.74], [6.044, 1.385, 4.886], [5.454, 9.629, 5.403], [5.098, 4.948, 10.673], [2.97, 0.749, 6.421], [6.792, 2.652, 10.562], [10.767, 8.403, 8.768], [2.57, 7.391, 9.136], [0.757, 6.001, 7.308], [3.447, 10.349, 10.498], [9.319, 2.056, 9.001], [2.863, 2.24, 4.127], [2.314, 9.784, 8.013], [6.547, 4.505, 5.748], [2.157, 5.233, 0.289], [9.373, 3.019, 0.728], [2.712, 4.773, 5.611], [5.549, 3.613, 2.823], [0.671, 3.811, 2.821], [0.689, 0.24, 9.613], [10.596, 0.184, 6.949], [8.162, 8.162, 10.8], [8.135, 7.105, 6.865], [7.323, 0.873, 2.298], [5.478, 6.754, 4.822], [8.233, 3.277, 3.653], [0.587, 8.267, 0.513], [2.915, 8.276, 5.715], [5.502, 9.237, 7.953], [10.688, 8.146, 5.771]], "Sn": [[7.948, 1.278, 4.185], [9.927, 6.34, 6.392], [2.578, 2.777, 6.075], [10.437, 1.461, 10.766], [9.871, 7.089, 3.061], [7.246, 5.432, 7.446], [6.871, 10.573, 6.651], [4.143, 6.294, 9.47]]}}, "run_times": ["melt and quench on the learned potential PET-MAD-S 1.6 (with VASP's single points, to correct its pressure), 6 runs (99 to 101 atoms): 2,146 to 4,281 s each on 16 vCPUs (AMD EPYC).", "r²SCAN+rVV10 relaxation in VASP, 6 runs (99 to 101 atoms): 494 to 6,012 s each on 16 vCPUs (AMD EPYC, Intel Xeon).", "r²SCAN response to a field in VASP, 4 runs (99 to 101 atoms): 1,132 to 3,253 s each on 16 vCPUs (AMD EPYC, Intel Xeon).", "r²SCAN+rVV10 force constants in VASP, 4 runs (99 to 101 atoms): 687 to 1,216 s each on 16 vCPUs (AMD EPYC, Intel Xeon).", "r²SCAN+rVV10 elastic constants in VASP, 6 runs (99 to 101 atoms): 1,236 to 2,876 s each on 16 vCPUs (AMD EPYC, Intel Xeon).", "HSE06 levels in VASP, 4 runs (99 to 101 atoms): 270 to 360 s each on 16 vCPUs (AMD EPYC).", "r²SCAN optical spectrum in VASP, 4 runs (99 to 101 atoms): 1,181 to 1,914 s each on 16 vCPUs (AMD EPYC, Intel Xeon)."]}